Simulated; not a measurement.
{"formula": "CaVP2O7", "space_group": "P-1", "property": "altermagnetism and spin splitting", "method": {"name": "r²SCAN+U (U = 1 eV on V)", "program": "dft", "known_error": "Its classing of a given order agreed with a second analysis for all 137 antiferromagnets in our tests, so it is as sure as the calculated order and structure."}, "notes": ["The remaining notes are on the crystal's structure and ground state.", "In our tests on oxides, the gap in r²SCAN with a U missed measured ones by 0.5 eV on average, and was about as often too wide as too narrow.", "r²SCAN+U can choose the wrong magnetic order, or give one to a crystal that really has none."], "caution": "The crystal's structure or ground state is in some doubt; see the notes after the results.", "values": {"is_altermagnet": false, "largest_spin_moment_within_a_sphere_μB": 2.31}, "structure": {"cell": {"a": 6.606, "b": 6.59, "c": 6.493, "alpha": 82.97, "beta": 87.29, "gamma": 66.02}, "sites": [["Ca", "2i", 0.1896, 0.2636, 0.3715], ["V", "2i", 0.2224, 0.8988, 0.8509], ["P", "2i", 0.2585, 0.7646, 0.3572], ["P", "2i", 0.3215, 0.3631, 0.8725], ["O", "2i", 0.1388, 0.9457, 0.178], ["O", "2i", 0.1403, 0.6182, 0.4351], ["O", "2i", 0.1468, 0.6003, 0.8733], ["O", "2i", 0.2571, 0.2079, 0.7636], ["O", "2i", 0.3051, 0.8839, 0.5248], ["O", "2i", 0.4239, 0.2578, 0.086], ["O", "2i", 0.4844, 0.6002, 0.2684]], "relaxed_in": "r²SCAN+U (U = 1 eV on V)", "starting_structure": "a calculated one from the Materials Project"}, "ground_state": {"method": "r²SCAN+U", "program": "dft", "energy_above_hull_meV_per_atom": 0, "magnetic_order": "antiferromagnetic"}, "notes_on_the_results": {"notes": ["In the calculated order, spins are opposed in all of the V–V pairs at 3.33 Å. The real crystal's pattern can be another.", "It isn't an altermagnet, since a translation takes one spin's atoms to the other's, which makes the two spins' bands the same at every k-point. None of the orders that were searched is one.", "The remaining notes are on the crystal's structure and ground state.", "The crystal's relaxation moved far from the starting structure."]}}